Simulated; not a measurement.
{"formula": "Ba3IrO6", "space_group": "P4/mnc", "property": "magnetic ground state among collinear orders", "method": {"name": "r²SCAN", "program": "dft", "known_error": "On insulators without a U in our tests, it told rightly whether a magnet has a net moment or is an antiferromagnet in 124 of 135, missed measured ordered moments by 0.4 μB on average, and gave an order to 9 of 22 that really have none. Its competing phases and elements may have used one too. Put on one zero, their energies agreed within 0.13 meV per atom in nine of ten, but about one magnetic run in fifty ended in another state."}, "notes": ["The moments are spins alone, and a site's is that within a sphere whose radius is about 0.4 of its atom's shortest bond. That holds only a third to three quarters of a 4d or 5d ion's spin.", "A label such as O1 counts that element's sites, in the structure's order.", "The values with spin–orbit coupling rest on a further run, with no atom moved and the spins started along c. All the others leave it out.", "The magnetic orders were compared without spin–orbit coupling, which is strong on Ir, and can change which is lowest."], "caution": "Some of these results are doubtful; see the notes after them.", "values": {"magnetic_order": "antiferromagnetic", "kind_of_order_is_decided_in_this_method": true, "net_moment_μB_per_formula_unit": 0.0, "site_moments_μB": {"Ir": [1.18, -1.18], "O1": [0.13, -0.13], "O2": [0.17, -0.17]}, "with_spin_orbit": {"sizes_of_spin_moments_μB": {"Ir": 1.12, "O": 0.15}}, "without_it_on_the_same_k_points": {"sizes_of_spin_moments_μB": {"Ir": 1.18, "O": 0.16}}, "list_of_orders": [{"order": "the ground state's order (spins opposed in all of the Ir–Ir pairs at 6.13 Å and half at 6.23 Å)", "energy_meV_per_magnetic_atom": -30}, {"order": "spins opposed in none of the Ir–Ir pairs at 6.13 Å and all at 6.23 Å", "energy_meV_per_magnetic_atom": -28}, {"order": "spins opposed in half of the Ir–Ir pairs at 6.13 Å and half at 6.23 Å", "energy_meV_per_magnetic_atom": -24}, {"order": "spins opposed in none of the Ir–Ir pairs at 6.13 Å and half at 6.23 Å", "energy_meV_per_magnetic_atom": -14.9}, {"order": "parallel spins", "energy_meV_per_magnetic_atom": 0}]}, "structure": {"cell": {"a": 6.134, "c": 8.931}, "sites": [["Ba", "2a", 0, 0, 0], ["Ba", "4d", 0, 0.5, 0.25], ["Ir", "2b", 0, 0, 0.5], ["O", "4e", 0, 0, 0.2821], ["O", "8h", 0.2229, 0.3521, 0]], "relaxed_in": "r²SCAN", "starting_structure": "a calculated one from the Alexandria database"}, "ground_state": {"method": "r²SCAN", "program": "dft", "energy_above_hull_meV_per_atom": 17}, "notes_on_the_results": {"notes": ["By their coarse meshes of k-points, the list's energies can be several meV off.", "The crystal lies 17 meV per atom above another structure of this formula, one from OQMD in space group C2/m.", "Spins are opposed in all of the Ir–Ir pairs at 6.13 Å and in half at 6.23 Å. The spins form alternating (110) layers, 4.3 Å apart.", "This is the lowest state found from six collinear starts. The list's distances and energies, per Ir, are from rougher runs with fewer k-points, on the structure relaxed from parallel spins. With the full k-points, and relaxed only where that promised a gain, this state lies 30 meV per Ir below parallel spins. Relaxing this order promised next to no gain, so its structure is the one to which the parallel start relaxed. The list leaves out the state without moments, which lies at +665.", "Without a U, the gap in r²SCAN of a compound with moments on an open d shell can be several times too narrow."]}}